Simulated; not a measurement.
{"formula": "SnGeS3", "space_group": "P2_1/c", "property": "relaxed structure and ground state", "method": {"name": "OFR2", "program": "VASP 6.6.1", "in_general": "The crystal is relaxed with density functional theory in VASP, a plane-wave PAW code, using OFR2, a meta-GGA functional that takes the density's Laplacian in place of the orbitals' kinetic energy, with spin. DFT starts from a learned potential's guess (PET-MAD or PET-OMat) where that lies near the starting structure, and from the starting structure too where the guess goes far. A few collinear magnetic orders are tried wherever a moment survives, and the relaxation keeps the starting symmetry unless such an order lowers it. All this is at 0 K, for perfectly ordered crystals, without zero-point energy, spin–orbit coupling, a Hubbard U or long-range dispersion forces. VASP gives the energies, forces and stresses, and our own optimiser moves the atoms and the cell, with the stress corrected for the finite cutoff. In our tests 14 of 17 magnets with up to four atoms gave a result, for 4 to 38 core-hours each, and most larger ones hadn't after three hours on 16 CPUs. Its stress missed its energy's slope by enough to move the volumes of elemental H, Mn and Fe by 4 to 5%, and its forces on Zr were noisy by up to 0.08 eV/Å. Two elements that it doesn't take here converged in it to energies that seem too low by over 0.1 eV per atom, and a compound could do the same.", "caveats": ["In our tests this functional took one or more elements, which it isn't run on, to energies that seem too low by over 0.1 eV per atom. A compound could do the same."]}, "structure": {"cell": {"a": 7.343, "b": 10.191, "c": 6.821, "beta": 105.14}, "sites": [["Sn", "4e", 0.1237, 0.0756, 0.2762], ["Ge", "4e", 0.3152, 0.7111, 0.4931], ["S", "4e", 0.052, 0.6745, 0.9145], ["S", "4e", 0.2208, 0.507, 0.4168], ["S", "4e", 0.4912, 0.2189, 0.6912]], "relaxed_in": "OFR2", "starting_structure": "a measured one from the Crystallography Open Database", "before_relaxation": {"space_group": "P2_1/c", "cell": {"a": 7.27, "b": 10.197, "c": 6.846, "beta": 105.34}, "sites": [["Sn", "4e", 0.1247, 0.0815, 0.2738], ["Ge", "4e", 0.3189, 0.7084, 0.4967], ["S", "4e", 0.0519, 0.6783, 0.9191], ["S", "4e", 0.2241, 0.5054, 0.4132], ["S", "4e", 0.4874, 0.2158, 0.6856]]}}, "values": {"volume_Å3_per_atom": 24.64, "density_g_per_cm3": 3.88, "formation_energy_eV_per_atom": -0.412, "band_gap_eV": 1.52, "least_direct_gap_eV": 1.67, "magnetic_order": "none"}, "measured": ["Measured at an unlisted temperature: a = 7.270 Å, b = 10.197 Å, c = 6.846 Å and β = 105.34° (Sejkora et al., European Journal of Mineralogy, 2001; COD 9005509). The relaxed volume is 0.7% larger. In the measured cell, the relaxed fractional coordinates put every atom within 0.07 Å of its measured place."], "notes_on_the_results": {"notes": ["Relaxed SnGeS₃: space group P2_1/c, 20 atoms in the primitive cell, 24.64 Å³ per atom, 3.88 g/cm³", "Neighbours: Sn has 5 S at 2.62 to 2.99 Å [2 more S at 3.58 to 3.67 Å]. Ge has 4 S (1 at 2.20, 1 at 2.21 and 2 at 2.25 Å) [GeS₄ tetrahedron, angles 101 to 121°]. S1 has 1 Ge at 2.20 Å and 3 Sn (1 at 2.82, 1 at 2.92 and 1 at 2.99 Å). S2 has 1 Ge at 2.21 Å and 2 Sn at 2.62 and 2.85 Å. S3 has 2 Ge at 2.25 Å (102° apart). The shortest Ge–Ge distance is 3.50 Å and Sn–Ge 3.55 Å.", "The strongest bonds, judged by their lengths, form layers, and the shortest contact between those is Sn–S at 3.58 Å.", "DFT ends in this structure both from the starting structure and from a learned potential's guess.", "Formation energy: −0.412 eV per atom, from grey Sn (space group Fd-3m), Ge (space group Fd-3m) and orthorhombic S₈ (space group Fddd).", "Magnetism: no moments survive from a start with parallel spins.", "Band gap (OFR2): 1.52 eV, indirect, from the zone-boundary point k = (0.5, 0, 0) to a point near k = (0.26, 0, −0.16). At their nearest, the two edges' k-points lie 0.29 Å⁻¹ apart. The least direct gap is 1.67 eV, at a point near k = (0.28, 0, −0.14). Here k is in the reciprocal axes of the conventional cell."]}, "run_times": {"this_calculation": ["VASP, OFR2 single point, 2 runs (20 atoms, 12 k-points, spin-polarised, light settings): 6.6 to 7.3 min each on 16 vCPUs (AMD EPYC).", "The learned potential PET-OMat, finite-difference Hessian to precondition DFT's relaxation, 3 runs (20 atoms): 11 s each on 4 vCPUs (AMD EPYC), summing to 33 s.", "VASP, OFR2 relaxation, 3 runs (20 atoms): from 9.6 min (48 k-points, 3 steps) to 28 min (12 k-points, 10 steps) on 16 vCPUs, summing to 53 min.", "VASP, OFR2 single point with band energies (20 atoms, 20 k-points, bands at 119 k-points): 23 min on 16 vCPUs (AMD EPYC).", "Together these used 24 vCPU-hours."]}}